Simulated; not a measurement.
{"formula": "NiPd2Pt3", "space_group": "C2/c", "property": "magnetic ground state among collinear orders", "method": {"name": "r²SCAN", "program": "dft", "known_error": "On metals of V to Ni other than oxides and halides in our tests, it told rightly whether a magnet has a net moment or is an antiferromagnet in 82 of 96, made strong magnets' net moments 14% too large on average, and gave moments to 13 of 22 that have no magnetic order. Its competing phases and elements may have used any of our builds. Put on one zero, their energies agreed within 0.13 meV per atom in nine of ten, but about one magnetic run in fifty ended in another state."}, "notes": ["The moments are spins alone, and a site's is that within a sphere whose radius is about 0.4 of its atom's shortest bond.", "A label such as Pt1 counts that element's sites, in the structure's order.", "The values with spin–orbit coupling rest on a further run, with no atom moved and the spins started along c. All the others leave it out.", "Moments that are too large can reverse the polarisation's sign, as they do in iron.", "In our tests r²SCAN made most magnetic metals' net moments too large, a few by over half. A weak moment can be several times too large, and even a large one may not be real."], "caution": "Some of these results are doubtful; see the notes after them.", "values": {"magnetic_order": "ferromagnetic", "kind_of_order_is_decided_in_this_method": true, "net_moment_μB_per_formula_unit": 2.76, "magnetisation_T": 0.37, "site_moments_μB": {"Ni": 1.24, "Pd": 0.29, "Pt1": 0.33, "Pt2": 0.36}, "spin_polarisation_at_fermi_level_percent": -37, "with_spin_orbit": {"sizes_of_spin_moments_μB": {"Ni": 1.21, "Pd": 0.21, "Pt": 0.25}, "net_spin_moment_μB_per_formula_unit": 2.27}, "without_it_on_the_same_k_points": {"sizes_of_spin_moments_μB": {"Ni": 1.24, "Pd": 0.27, "Pt": 0.32}, "net_spin_moment_μB_per_formula_unit": 2.63}, "list_of_orders": [{"order": "parallel spins", "energy_meV_per_magnetic_atom": 0}, {"order": "spins opposed in none of the Ni–Ni pairs at 2.78 Å, none at 4.73 Å and all at 7.22 Å", "energy_meV_per_magnetic_atom": 7.6}, {"order": "spins opposed in none of the Ni–Ni pairs at 2.78 Å, all at 4.73 Å and half at 7.22 Å", "energy_meV_per_magnetic_atom": 43}, {"order": "spins opposed in half of the Ni–Ni pairs at 2.78 Å, half at 4.73 Å and 1/4 at 7.22 Å", "energy_meV_per_magnetic_atom": 47}, {"order": "spins opposed in all of the Ni–Ni pairs at 2.78 Å, all at 4.73 Å and half at 7.22 Å", "energy_meV_per_magnetic_atom": 58}]}, "structure": {"cell": {"a": 13.344, "b": 5.496, "c": 4.777, "beta": 90.03}, "sites": [["Ni", "4e", 0, 0.1289, 0.25], ["Pd", "8f", 0.1628, 0.1211, 0.5786], ["Pt", "4e", 0, 0.6346, 0.25], ["Pt", "8f", 0.164, 0.373, 0.081]], "relaxed_in": "r²SCAN", "starting_structure": "a calculated one from the Alexandria database"}, "ground_state": {"method": "r²SCAN", "program": "dft", "energy_above_hull_meV_per_atom": 44}, "notes_on_the_results": {"notes": ["By their coarse meshes of k-points, the list's energies can be several meV off.", "The polarisation is averaged over about 0.1 eV, and is negative since it favours the minority spin.", "This is the lowest state found from 13 collinear starts. The list's distances and energies, per Ni, are from rougher runs with fewer k-points, on the structure relaxed from parallel spins. With the two compared states relaxed and with the full k-points, the best other state lies 8.4 meV per Ni higher. The list leaves out further states, from +49 up."]}}